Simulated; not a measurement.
{"formula": "Li2GaAlO4", "space_group": "Pmn2_1", "property": "spin–orbit splittings at the band edges", "method": {"name": "r²SCAN with spin–orbit coupling", "program": "dft", "known_error": "In our tests on 11 semiconductors with no atom heavier than tellurium, r²SCAN's split-off energies were typically 5% under the measured ones (in Carrier and Wei, arXiv:cond-mat/0403409), while its gaps are usually too narrow, and its spin splittings have had only one test against measurement (Sakano et al., arXiv:1205.3005)."}, "notes": ["The bands, and so the gap, were made self-consistent with spin–orbit coupling, with no atom moved.", "Coordinates of k are in the reciprocal axes of the conventional cell.", "The remaining notes are on the crystal's structure and ground state.", "The gap in r²SCAN is typically 20 to 30% too narrow, by our tests."], "structure": {"cell": {"a": 6.082, "b": 5.462, "c": 4.943}, "sites": [["Li", "4b", 0.2498, 0.1654, 0], ["Ga", "2a", 0, 0.3365, 0.4946], ["Al", "2a", 0, 0.6664, 0.9939], ["O", "2a", 0, 0.3629, 0.1205], ["O", "2a", 0, 0.6501, 0.6368], ["O", "4b", 0.2427, 0.8197, 0.0991]], "relaxed_in": "r²SCAN", "starting_structure": "a calculated one from the Alexandria database"}, "values": {"r²SCAN_gap_without_the_coupling_eV": 4.57, "r²SCAN_gap_with_the_coupling_eV": 4.57, "valence_top_at": "near k = (0, 0.42, 0)", "conduction_bottom_at": "Γ", "valence_spin_splitting_meV": 0, "valence_spin_splitting_coefficient_α_eV_Å": "under 0.05", "conduction_spin_splitting_meV": 0, "conduction_spin_splitting_coefficient_α_eV_Å": "under 0.05"}, "ground_state": {"method": "r²SCAN", "program": "dft", "energy_above_hull_meV_per_atom": 18, "magnetic_order": "none"}, "notes_on_the_results": {"notes": ["Without the coupling, neither edge is a threefold level that lies clear of the other bands, so no split-off energy is given.", "Spins at the valence edge: the band's two branches lie within 1 meV of each other. Near the zone-boundary point k = (0, 0.5, 0) they have no splitting that is linear in k, or one with a coefficient under 0.05 eV Å. The fit gives about 0.006, which is too small to be resolved here.", "Spins at the conduction edge: the band's two branches lie within 1 meV of each other. Near Γ they have no splitting that is linear in k, or one with a coefficient under 0.05 eV Å."]}, "run_times": {"this_property": ["r²SCAN+SOC single point with band energies (16 atoms, 54 k-points, with a search for the band edges over many further k-points): 32 s on 16 vCPUs (Intel Xeon)."]}}